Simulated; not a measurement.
{"formula": "Ca2NiGa7", "space_group": "P-4m2", "property": "orbital make-up of the electronic states", "method": {"name": "r²SCAN, with Löwdin's projections of the states", "program": "our DFT code", "known_error": "In our tests on 61 crystals, our DFT code and VASP agreed within 0.05 eV on a centre and 1 point on a share nine times in ten, but another choice of orbitals often changes a share by 10 to 60% of itself, and typically moves a centre by 0.1 eV, or by 0.3 for an early metal's d and 0.7 for a metal's p."}, "notes": ["Our DFT code projects the states on free atoms' orbitals, made orthogonal by Löwdin's method, and our own script averages over energy, so counts and shares are approximate.", "A shell's centre is the mean energy of the middle 80% of its filled states, over all its element's atoms, and its marks are the means around their 10% and 90% points. Its count includes its share of the bonds, so a formally empty shell has one too.", "Energies are from the Fermi level, and states are counted down to −12 eV, or −17 for Ga 4s and Ga 4p. A shell may have gaps between its marks, so its centre is a mean and needn't be a level. Weight in a distant band can pull a mark far out, and the centre too.", "Densities of states are of both spins, and are converged to about 5%, except beside narrow peaks and in dips. Those at the Fermi level are averaged over about 0.1 eV, so beside a steep edge they take in its tail.", "The rest of the states lies in shells that aren't named, such as most elements' outer s, or in no orbital, as between the atoms. Most metals' empty p shells aren't projected on, so their neighbours' counts and shares take in part of that weight.", "The empty d shell of Ca is projected on for the shares, and not for the counts.", "The d shell of Ca is wide enough to take in part of the neighbours' states, so its weight at the Fermi level can be too high."], "values": {"filled_shells": {"Ni 3d": {"electrons_per_atom": 8.9, "centre_eV": -1.5, "lower_mark_eV": -2.5, "upper_mark_eV": -0.6}, "Ga 4s": {"electrons_per_atom": 1.1, "centre_eV": -6.89, "lower_mark_eV": -10.2, "upper_mark_eV": -2.4}, "Ga 4p": {"electrons_per_atom": 2.4, "centre_eV": -3.49, "lower_mark_eV": -8.3, "upper_mark_eV": -0.7}}, "states_at_the_fermi_level_per_eV_per_atom": 0.32, "mean_states_per_eV_per_atom_in_ranges_from_the_fermi_level": {"−1.5 to 0 eV": 0.59, "−0.3 to 0 eV": 0.35, "0 to 0.3 eV": 0.29, "0 to 1.5 eV": 0.27}, "shares_at_the_fermi_level_percent": {"Ga 4p": 51, "Ni 3d": 19, "Ca 3d": 15, "Ga 4s": 10, "the rest": 5}, "states_at_the_fermi_level_per_eV_per_atom_of_its_element": {"Ca 3d": 0.24, "Ni 3d": 0.63, "Ga 4s": 0.044, "Ga 4p": 0.23}}, "structure": {"cell": {"a": 4.16, "c": 10.779}, "sites": [["Ca", "2g", 0, 0.5, 0.2393], ["Ni", "1a", 0, 0, 0], ["Ga", "1b", 0.5, 0.5, 0], ["Ga", "1c", 0.5, 0.5, 0.5], ["Ga", "1d", 0, 0, 0.5], ["Ga", "2g", 0, 0.5, 0.6429], ["Ga", "2g", 0, 0.5, 0.874]], "relaxed_in": "r²SCAN", "starting_structure": "a calculated one from the Alexandria database"}, "ground_state": {"method": "r²SCAN", "program": "our DFT code", "energy_above_hull_meV_per_atom": 59, "magnetic_order": "none"}, "notes_on_the_results": {"notes": ["Within 1.5 eV of the Fermi level the density of states, per eV and atom and averaged over about 0.1 eV, is highest (0.83) at −1.35 eV. It stays above half of that from −2.83 to −0.33 eV, which reaches beyond those 1.5 eV. Within 1.5 eV of the Fermi level it is lowest (0.20) at +1.20 eV."]}, "run_times": {"this_property": ["Our DFT code, r²SCAN single point with density of states, 2 runs (10 atoms, 324 k-points, 1,536-point k-mesh for the density of states): 29 s each on 16 vCPUs (AMD EPYC).", "Of these, the runs added for the analysis of the shells (methods run: r²SCAN) used 7.7 vCPU-minutes.", "Of these, the runs added for the analysis of the Fermi level (methods run: r²SCAN) used 7.7 vCPU-minutes.", "A calculation may also rest on runs that weren't added for it."]}}